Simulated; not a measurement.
{"formula": "ScAlO3", "space_group": "Pnma", "property": "band gap under pressure", "method": {"name": "r²SCAN, from cells of slightly less and more volume with the shape and atoms relaxed, at 0 K", "program": "dft", "known_error": "In our tests of r²SCAN on nine mostly stiff crystals without moments, the gap's dE/d ln V was on average 1.0 eV from the measured one and its dE/dP 7 meV per GPa, though a soft crystal's error per GPa can be many times that."}, "notes": ["The remaining notes are on the crystal's structure and ground state.", "The gap in r²SCAN is typically 20 to 30% too narrow, by our tests."], "structure": {"cell": {"a": 5.223, "b": 7.211, "c": 4.928}, "sites": [["Sc", "4c", 0.0695, 0.25, 0.4783], ["Al", "4a", 0, 0, 0], ["O", "4c", 0.4555, 0.25, 0.6208], ["O", "8d", 0.1948, 0.5617, 0.6916]], "relaxed_in": "r²SCAN", "starting_structure": "a measured one from the Crystallography Open Database"}, "values": {"gap_slope_with_pressure_meV_per_GPa": 7.5, "gap_slope_with_log_volume_eV": -1.69, "least_direct_gap_slope_with_log_volume_eV": -3.36, "hydrostatic_bulk_modulus_GPa": 226}, "measured": ["The measured bulk modulus is 218 GPa, from the unit cell's compression (quoted by Ardit, Journal of Physics and Chemistry of Solids, 2015).", "Crystals usually soften as they warm, so a modulus that is measured at room temperature tends to lie below the true one at 0 K.", "Measured: bulk modulus 218 GPa (GdFeO3-type perovskite, isothermal, from high-pressure compression).", "Measured: bulk modulus 218 GPa (orthorhombic perovskite, 298 K)."], "ground_state": {"method": "r²SCAN", "program": "dft", "energy_above_hull_meV_per_atom": 14, "band_gap_eV": 5.19, "magnetic_order": "none"}, "notes_on_the_results": {"notes": ["With 2% less and more volume (steps of 0.02 in ln V), and the shape and atoms relaxed, the pressure changes by +4.72 and −4.34 GPa, which is a bulk modulus of 226 GPa. Each 1% of volume changes a by 0.24%, b by 0.44% and c by 0.32%.", "The r²SCAN gap changes by +33 meV when squeezed and by −34 meV when stretched, so dE/d ln V is −1.69 eV and dE/dP is 7.5 meV per GPa.", "The least direct gap changes by +66 meV when squeezed and by −69 meV when stretched, so its dE/d ln V is −3.36 eV and its dE/dP is 14.9 meV per GPa."]}, "run_times": {"this_property": ["r²SCAN relaxation in a fixed cell, 8 runs (20 atoms, 216 k-points): from 6 s (1 step) to 24 s (5 steps) on 16 vCPUs (AMD EPYC), summing to 99 s.", "r²SCAN single point with band energies, 3 runs (20 atoms, 72 k-points): from 16 s (bands at 43 k-points) to 17 s (bands at 44 k-points) on 4 vCPUs (Intel Xeon), summing to 49 s.", "Together these used 30 vCPU-minutes."]}}